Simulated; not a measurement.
{"formula": "Al5O3N3", "space_group": "Pmm2", "property": "relaxed structure and formation energy", "method": {"name": "r²SCAN", "program": "dft", "known_error": "On compounds other than oxides and halides in our tests, it missed measured formation enthalpies by 0.06 eV per atom and volumes by 1.6% on average. Its competing phases and elements may have used one too. Put on one zero, their energies agreed within 0.13 meV per atom in nine of ten, but about one magnetic run in fifty ended in another state."}, "notes": ["A learned potential took the relaxation's first steps, and DFT finished it. No distortion of lower symmetry was looked for, except any that an order of spins or orbitals brings, so the crystal may be unstable against one.", "The hull is built from a list of measured and predicted phases of these elements, in the same method. Most of those were relaxed by a learned potential and then loosely by DFT, which in a few left the potential's cell as it was.", "A label such as Al1 counts that element's sites, in the structure's order.", "The formation energy is relative to fcc Al, O₂ molecules and N₂ molecules.", "Our list of phases has no other structure of this formula, so none was compared.", "The gap in r²SCAN is typically 20 to 30% too narrow, by our tests."], "structure": {"cell": {"a": 3.059, "b": 9.286, "c": 4.369}, "sites": [["Al", "1a", 0, 0, 0], ["Al", "2g", 0, 0.3354, 0.0098], ["Al", "2h", 0.5, 0.1653, 0.5042], ["O", "1b", 0, 0.5, 0.8452], ["O", "2h", 0.5, 0.3075, 0.2291], ["N", "1c", 0.5, 0, 0.2529], ["N", "2g", 0, 0.1696, 0.7497]], "relaxed_in": "r²SCAN", "before_relaxation": {"source": "a calculated one from the Alexandria database", "space_group": "Pmm2", "cell": {"a": 3.082, "b": 9.367, "c": 4.411}, "sites": [["Al", "1a", 0, 0, 0], ["Al", "2g", 0, 0.3349, 0.0099], ["Al", "2h", 0.5, 0.1647, 0.5043], ["O", "1b", 0, 0.5, 0.8481], ["O", "2h", 0.5, 0.3068, 0.2294], ["N", "1c", 0.5, 0, 0.2528], ["N", "2g", 0, 0.1694, 0.7496]]}}, "values": {"formation_energy_eV_per_atom": -2.276, "energy_above_hull_meV_per_atom": 117, "cohesive_energy_eV_per_atom": 5.99, "band_gap_eV": 4.16, "gap_is_direct": false, "least_direct_gap_eV": 4.21, "density_g_per_cm3": 3.01, "volume_Å3_per_atom": 11.28, "magnetic_order": "none", "dimensions_of_bonding": 3, "is_polar": true, "nearest_neighbours_Å": {"Al–O": 1.69, "Al–N": 1.87}, "neighbours": {"Al1": "4 N (2 at 1.89 and 2 at 1.92 Å) [AlN₄ tetrahedron]", "Al2": "3 O (1 at 1.69 and 2 at 1.82 Å) and 1 N at 1.91 Å [AlO₃N tetrahedron, angles 101 to 118°]", "Al3": "1 O at 1.78 Å and 3 N (2 at 1.87 and 1 at 1.89 Å) [AlON₃ tetrahedron, angles 102 to 112°]", "O1": "2 Al at 1.69 Å (130° apart)", "O2": "3 Al (1 at 1.78 and 2 at 1.82 Å)", "N1 and N2": "4 Al at 1.87 to 1.92 Å"}, "shortest_distances_of_other_pairs_Å": {"Al–Al": 3.06}, "lowest_mixture_of_other_formulas": [{"formula": "AlN", "space_group": "P6_3mc", "share_of_atoms": 0.545, "formation_energy_eV_per_atom": -1.631, "structure_is_from": "the Materials Project"}, {"formula": "Al2O3", "space_group": "R-3c", "share_of_atoms": 0.455, "formation_energy_eV_per_atom": -3.308, "structure_is_from": "the Materials Project"}], "energy_above_that_mixture_meV_per_atom": 117}, "notes_on_the_results": {"notes": ["Through its 4 N, Al1 shares corners with 12 Al (Al–N–Al 108 to 110°). Through its 3 O and 1 N, Al2 shares corners with 8 Al (Al–O/N–Al 109 to 130°). Through its 1 O and 3 N, Al3 shares corners with 11 Al (Al–N/O–Al 108 to 117°).", "No moments survive from a start with parallel spins.", "The band gap is indirect, from Γ to the zone-boundary point k = (0.5, 0.5, 0). The least direct gap lies at Γ. Here k is in the reciprocal axes of the conventional cell."]}, "run_times": {"relaxation_and_ground_state": ["The learned potential PET-MAD, first guess at the structure, which DFT may not use (11 atoms): 17 s on 4 vCPUs (AMD EPYC).", "r²SCAN single point, 2 runs (11 atoms): 13 s (324 k-points) and 20 s (72 k-points, spin-polarised) on 4 vCPUs.", "r²SCAN relaxation (11 atoms, 72 k-points, 5 steps): 8 s on 4 vCPUs (AMD EPYC).", "r²SCAN single point with band energies, 2 runs (11 atoms, 72 k-points): 6 s (bands at 19 k-points) and 14 s (bands at 118 k-points) on 4 vCPUs.", "Together these used 5.2 vCPU-minutes."]}}